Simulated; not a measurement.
{"formula": "CaIr2As2", "space_group": "P3_221", "property": "band gap", "method": {"name": "HSE06, without phonons or spin–orbit coupling, but for the values that name the coupling", "program": "dft", "known_error": "In our tests on nine compounds of Pd, Pt or Ir without moments, none an oxide, fluoride or chloride, HSE06 missed the measured gap by 0.3 eV on average, either way."}, "notes": ["In our tests on eight semiconductors of Ru or Ir, HSE06's gaps were 0.3 eV wider than measured on average, and r²SCAN's were the nearer in six.", "HSE06's band edges were sought on its k-mesh, at points where the ground state's bands lie at or near their edges, and where its own levels pointed to a narrower gap. So a place that symmetry doesn't fix is usually taken from those bands, and is only rough.", "The change that spin–orbit coupling makes to the gap is from HSE06 made self-consistent with it.", "Coordinates of k are in the reciprocal axes of the conventional cell."], "caution": "The crystal's structure or ground state is in some doubt; see the notes after the results.", "structure": {"cell": {"a": 6.856, "c": 7.332}, "sites": [["Ca", "3a", 0.3951, 0, "2/3"], ["Ir", "3a", 0.8683, 0, "2/3"], ["Ir", "3b", 0.4773, 0, "1/6"], ["As", "6c", 0.1088, 0.7682, 0.0447]], "relaxed_in": "r²SCAN", "starting_structure": "a guess, made by putting other elements into another crystal's structure, and relaxing or resizing it with learned potentials"}, "values": {"band_gap_eV": 0.67, "gap_type": "indirect, but nearly direct", "valence_top_at": "near k = (0.26, 0, 0.07)", "conduction_bottom_at": "near k = (0, 0.25, 0.18)", "least_direct_gap_eV": 0.69, "least_direct_gap_at": "near k = (0.22, 0, 0.11)", "band_gap_with_spin_orbit_eV": 0.54, "gap_type_with_spin_orbit": "direct, or nearly so", "least_direct_gap_with_spin_orbit_eV": 0.54}, "ground_state": {"method": "r²SCAN", "program": "dft", "energy_above_hull_meV_per_atom": 58, "band_gap_eV": 0.39, "band_gap_with_spin_orbit_eV": 0.3, "magnetic_order": "none"}, "notes_on_the_results": {"notes": ["At their nearest, the two edges' k-points lie 0.22 Å⁻¹ apart.", "The coupling changes the ground state's gap by at most a third, and on average narrows its direct gaps by under a third of the least one, so the bands are taken not to be inverted by it.", "The remaining notes are on the crystal's structure and ground state.", "Learned potentials relaxed some other structures of this formula and put them higher, and DFT didn't calculate them, so one may still be lower."]}, "run_times": {"this_property": ["HSE06 single point with band energies, 2 runs (15 atoms, bands at 6 k-points): 54 s (36 k-points) and 2.6 min (4×4×4 k-mesh) on 16 vCPUs (Intel Xeon).", "HSE06+SOC single point with band energies (15 atoms, 36 k-points, bands at 5 k-points): 8.0 min on 32 vCPUs (Intel Xeon).", "Together these used 5.2 vCPU-hours."]}}